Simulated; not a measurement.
{"formula": "HfNi6Al6", "space_group": "Immm", "property": "relaxed structure and formation energy", "method": {"name": "r²SCAN", "program": "dft", "known_error": "On magnetic metals in our tests, it missed measured formation enthalpies by 0.08 eV per atom and volumes by 2% on average. Its competing phases and elements may have used any of our builds. Put on one zero, their energies agreed within 0.13 meV per atom in nine of ten, but about one magnetic run in fifty ended in another state."}, "notes": ["A learned potential took the relaxation's first steps, and DFT finished it. No distortion of lower symmetry was looked for, except any that an order of spins or orbitals brings, so the crystal may be unstable against one.", "The values with spin–orbit coupling rest on a further run, with no atom moved and the spins started along c. All the others leave it out.", "The hull is built from a list of measured and predicted phases of these elements, in the same method. Most of those were relaxed by a learned potential and then loosely by DFT, which in a few left the potential's cell as it was.", "In our tests the cohesive energies of 22 transition metals missed by 0.4 eV per atom on average, and a compound carries its elements' errors in proportion.", "The states at the Fermi level are averaged over about 0.1 eV.", "A label such as Ni1 counts that element's sites, in the structure's order.", "The formation energy is relative to hcp Hf, ferromagnetic fcc Ni and fcc Al.", "Our list of phases has no other structure of this formula, so none was compared."], "caution": "Some of these results are doubtful; see the notes after them.", "structure": {"cell": {"a": 4.851, "b": 8.174, "c": 8.445}, "sites": [["Hf", "2a", 0, 0, 0], ["Ni", "4h", 0, 0.2671, 0.5], ["Ni", "8k", 0.25, 0.25, 0.25], ["Al", "4g", 0, 0.3374, 0], ["Al", "4i", 0, 0, 0.3447], ["Al", "4j", 0.5, 0, 0.1878]], "relaxed_in": "r²SCAN", "before_relaxation": {"source": "a guess, made by putting other elements into another crystal's structure, and relaxing or resizing it with learned potentials", "space_group": "Immm", "cell": {"a": 4.868, "b": 8.146, "c": 8.428}, "sites": [["Hf", "2a", 0, 0, 0], ["Ni", "4h", 0, 0.2679, 0.5], ["Ni", "8k", 0.25, 0.25, 0.25], ["Al", "4g", 0, 0.338, 0], ["Al", "4i", 0, 0, 0.3443], ["Al", "4j", 0.5, 0, 0.1883]]}}, "values": {"formation_energy_eV_per_atom": -0.59, "energy_above_hull_meV_per_atom": 86, "cohesive_energy_eV_per_atom": 4.88, "band_gap_eV": 0.0, "states_at_fermi_level_per_eV_per_atom": 0.49, "unenhanced_sommerfeld_coefficient_mJ_per_K2_per_mol_of_atoms": 1.15, "density_g_per_cm3": 6.87, "volume_Å3_per_atom": 12.88, "magnetic_order": "ferromagnetic", "kind_of_order_is_decided_in_this_method": false, "net_moment_μB_per_formula_unit": 0.76, "formation_energy_with_spin_orbit_eV_per_atom": -0.589, "band_gap_with_spin_orbit_eV": 0.0, "states_at_fermi_level_with_spin_orbit_per_eV_per_atom": 0.48, "dimensions_of_bonding": 3, "is_polar": false, "nearest_neighbours_Å": {"Ni–Al": 2.43, "Ni–Ni": 2.43, "Hf–Al": 2.76}, "neighbours": {"Hf": "8 Al (2 at 2.76, 4 at 2.90 and 2 at 2.91 Å) and 12 Ni (4 at 3.08 and 8 at 3.18 Å)", "Ni1": "4 Ni at 2.44 Å, 6 Al (2 at 2.48, 2 at 2.55 and 2 at 2.57 Å) and 2 Hf at 3.08 Å [distorted icosahedron]", "Ni2": "4 Ni (2 at 2.43 and 2 at 2.44 Å), 6 Al (2 at 2.43, 2 at 2.51 and 2 at 2.54 Å) and 2 Hf at 3.18 Å [icosahedron]", "Al1": "6 Ni (4 at 2.54 and 2 at 2.57 Å), 7 Al (1 at 2.66, 2 at 2.95 and 4 at 3.06 Å) and 1 Hf at 2.76 Å", "Al2": "6 Ni (4 at 2.51 and 2 at 2.55 Å), 7 Al (1 at 2.62, 2 at 2.76 and 4 at 3.06 Å) and 1 Hf at 2.91 Å", "Al3": "6 Ni (4 at 2.43 and 2 at 2.48 Å), 4 Al (2 at 2.76 and 2 at 2.95 Å) and 2 Hf at 2.90 Å"}, "lowest_mixture_of_other_formulas": [{"formula": "NiAl", "space_group": "Pm-3m", "share_of_atoms": 0.769, "formation_energy_eV_per_atom": -0.676, "structure_is_from": "the Materials Project"}, {"formula": "HfNiAl", "space_group": "P-62m", "share_of_atoms": 0.231, "formation_energy_eV_per_atom": -0.674, "structure_is_from": "the Materials Project"}], "energy_above_that_mixture_meV_per_atom": 86}, "notes_on_the_results": {"notes": ["The relaxed crystal is itself among the listed phases, one built by analogy with a form of HfFe₆Al₆.", "The magnetic order is undecided, since the lowest states are too close to rank with confidence. DFT often gives a metal weak moments that the real one lacks, so this one's may not be real."]}, "run_times": {"relaxation_and_ground_state": ["The learned potential PET-OMat, first guess at the structure, which DFT may not use (13 atoms): 7 s on 4 vCPUs (Intel Xeon).", "r²SCAN single point, 4 runs (13 atoms): from 12 s (180 k-points, light settings) to 49 s (180 k-points, spin-polarised, light settings) on 4 vCPUs (Intel Xeon), summing to 1.7 min.", "r²SCAN single point, 11 runs: from 8 s (13 atoms, 256 k-points, spin-polarised, light settings) to 59 s (26 atoms, 128 k-points, spin-polarised, light settings) on 16 vCPUs (Intel Xeon), summing to 6.2 min.", "r²SCAN relaxation, 2 runs (13 atoms): 13 s (540 k-points, 4 steps) and 31 s (256 k-points, spin-polarised, 5 steps) on 16 vCPUs (Intel Xeon).", "r²SCAN single point with band energies (13 atoms, 540 k-points, bands at 228 k-points, spin-polarised): 51 s on 16 vCPUs (Intel Xeon).", "r²SCAN single point with density of states (13 atoms, 144 k-points, 1,152-point k-mesh for the density of states, spin-polarised): 19 s on 16 vCPUs (Intel Xeon).", "r²SCAN+SOC single point with density of states (13 atoms, 144 k-points, 1,152-point k-mesh for the density of states): 69 s on 16 vCPUs (Intel Xeon).", "Together these used 2.6 vCPU-hours."]}}